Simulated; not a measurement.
{"series": "Core levels of the products of the adsorption of SF6 on Si(100)", "what_changes": "how the surface is ended", "about": "These values are gathered from the members' own records, and the series may have further members that aren't given here. A pair of members is compared in the methods that have both. The methods disagree on it if two put it in opposite orders, each by more than any stated margin, and it's otherwise too close to tell if one is within that margin. Signs are counted likewise. A percentage is null where the mean size is within the margin. Agreement between methods doesn't show that they're right.", "quantities": [{"quantity": "S 2p3/2 binding energy from the clean face's vacuum level, in eV", "methods_and_checks": ["Plane-wave PAW DFT in VASP 6.6.1, as the difference of total energies with and without a core hole, corrected on a surface for the hole's periodic images. Each functional takes the same structure, which r²SCAN+rVV10 in our DFT code relaxed, mostly from a learned potential's proposal. Each element's binding energies are tied to one measured line, so the functionals' agreement on their size shows little, and it's their changes between members that test them. The runs have a frozen core, and on our test molecules r²SCAN's 2p shifts of Al, Si, P and S were on average 6 to 7% larger than all-electron PySCF's, by up to 0.6 eV, and some metals' were off by as large a share or more. A small shift whose initial- and final-state parts nearly cancel can be off by a larger one. A member with unlike atoms of an element gives the sort that its note names. Unless the quantity names an element, that atom can be of another element from one member to the next, as the one that binds comes first. Outside metals each face has its own zero, its vacuum level, so a change of binding energy between faces includes that of their potentials, and spectra wouldn't show it as it stands. Members can differ in their site and coverage, and their own records have the known errors."], "members": [{"member": "bare Si(100), with buckled dimers (p(2×2))", "note": "2p3/2 of S in F3S, bonded to 3 F, and to Si of the surface; its own record has a doubt; its sort is unchecked against measurements. Its energy was slow to settle, probably as electrons drifted into a level that the hole pulls down, so every functional's value may include some or all of that transfer.", "r²SCAN": 171.45, "HSE06": 171.77, "PBEsol": 171.23}, {"member": "Si(100)-(2×1), with one F on each dimer atom", "note": "2p3/2 of S in F4S (which has no bond to the surface), bonded to 4 F; its own record has a doubt; its sort is unchecked against measurements. Its energy was slow to settle, probably as electrons drifted into a level that the hole pulls down, so every functional's value may include some or all of that transfer.", "r²SCAN": 175.5, "HSE06": 176.12, "PBEsol": 175.16}, {"member": "Si(100)-(2×1), with one H on each dimer atom", "note": "2p3/2 of S in F4S (which has no bond to the surface), bonded to 4 F; its own record has a doubt; its sort is unchecked against measurements. Its energy was slow to settle, probably as electrons drifted into a level that the hole pulls down, so every functional's value may include some or all of that transfer.", "HSE06": 174.65, "PBEsol": 173.69}, {"member": "Si(100)-(2×1), with one NH₂ and one H on each dimer, and every NH₂ on the same side of the row", "note": "2p3/2 of S in F4S (which has no bond to the surface), bonded to 4 F; its own record has a doubt; its sort is unchecked against measurements. Its energy was slow to settle, probably as electrons drifted into a level that the hole pulls down, so every functional's value may include some or all of that transfer. Its values, but for PBEsol's, are from a second start, which stops sooner, with less transfer of electrons, and where a transfer is real the first may be the better.", "HSE06": 174.55, "PBEsol": 173.88}, {"member": "Si(100)-(2×1), with one OH and one H on each dimer, and every OH on the same side of the row", "note": "2p3/2 of S in F4S (which has no bond to the surface), bonded to 4 F; its own record has a doubt; its sort is unchecked against measurements. Its energy was slow to settle, probably as electrons drifted into a level that the hole pulls down, so every functional's value may include some or all of that transfer.", "r²SCAN": 173.66, "HSE06": 174.32, "PBEsol": 173.32}]}, {"quantity": "shift from free SF6's S bonded to 6 F, in eV", "methods_and_checks": ["Plane-wave PAW DFT in VASP 6.6.1, as the difference of total energies with and without a core hole, corrected on a surface for the hole's periodic images. Each functional takes the same structure, which r²SCAN+rVV10 in our DFT code relaxed, mostly from a learned potential's proposal. Each element's binding energies are tied to one measured line, so the functionals' agreement on their size shows little, and it's their changes between members that test them. The runs have a frozen core, and on our test molecules r²SCAN's 2p shifts of Al, Si, P and S were on average 6 to 7% larger than all-electron PySCF's, by up to 0.6 eV, and some metals' were off by as large a share or more. A small shift whose initial- and final-state parts nearly cancel can be off by a larger one. A member with unlike atoms of an element gives the sort that its note names. Unless the quantity names an element, that atom can be of another element from one member to the next, as the one that binds comes first. Outside metals each face has its own zero, its vacuum level, so a change of binding energy between faces includes that of their potentials, and spectra wouldn't show it as it stands. Members can differ in their site and coverage, and their own records have the known errors."], "members": [{"member": "bare Si(100), with buckled dimers (p(2×2))", "note": "2p3/2 of S in F3S, bonded to 3 F, and to Si of the surface; counted from free SF6's S bonded to 6 F; its own record has a doubt; its sort is unchecked against measurements. Its energy was slow to settle, probably as electrons drifted into a level that the hole pulls down, so every functional's value may include some or all of that transfer.", "r²SCAN": -8.63, "HSE06": -8.62, "PBEsol": -8.34}, {"member": "Si(100)-(2×1), with one F on each dimer atom", "note": "2p3/2 of S in F4S (which has no bond to the surface), bonded to 4 F; counted from free SF6's S bonded to 6 F; its own record has a doubt; its sort is unchecked against measurements. Its energy was slow to settle, probably as electrons drifted into a level that the hole pulls down, so every functional's value may include some or all of that transfer.", "r²SCAN": -4.58, "HSE06": -4.27, "PBEsol": -4.41}, {"member": "Si(100)-(2×1), with one H on each dimer atom", "note": "2p3/2 of S in F4S (which has no bond to the surface), bonded to 4 F; counted from free SF6's S bonded to 6 F; its own record has a doubt; its sort is unchecked against measurements. Its energy was slow to settle, probably as electrons drifted into a level that the hole pulls down, so every functional's value may include some or all of that transfer.", "r²SCAN": -6.05, "HSE06": -5.74, "PBEsol": -5.88}, {"member": "Si(100)-(2×1), with one NH₂ and one H on each dimer, and every NH₂ on the same side of the row", "note": "2p3/2 of S in F4S (which has no bond to the surface), bonded to 4 F; counted from free SF6's S bonded to 6 F; its own record has a doubt; its sort is unchecked against measurements. Its energy was slow to settle, probably as electrons drifted into a level that the hole pulls down, so every functional's value may include some or all of that transfer. Its values, but for PBEsol's, are from a second start, which stops sooner, with less transfer of electrons, and where a transfer is real the first may be the better.", "HSE06": -5.84, "PBEsol": -5.69}, {"member": "Si(100)-(2×1), with one OH and one H on each dimer, and every OH on the same side of the row", "note": "2p3/2 of S in F4S (which has no bond to the surface), bonded to 4 F; counted from free SF6's S bonded to 6 F; its own record has a doubt; its sort is unchecked against measurements. Its energy was slow to settle, probably as electrons drifted into a level that the hole pulls down, so every functional's value may include some or all of that transfer.", "r²SCAN": -6.43, "HSE06": -6.07, "PBEsol": -6.25}]}, {"quantity": "F 1s binding energy from the clean face's vacuum level, in eV", "methods_and_checks": ["Plane-wave PAW DFT in VASP 6.6.1, as the difference of total energies with and without a core hole, corrected on a surface for the hole's periodic images. Each functional takes the same structure, which r²SCAN+rVV10 in our DFT code relaxed, mostly from a learned potential's proposal. Each element's binding energies are tied to one measured line, so the functionals' agreement on their size shows little, and it's their changes between members that test them. The runs have a frozen core, and on our test molecules r²SCAN's 2p shifts of Al, Si, P and S were on average 6 to 7% larger than all-electron PySCF's, by up to 0.6 eV, and some metals' were off by as large a share or more. A small shift whose initial- and final-state parts nearly cancel can be off by a larger one. A member with unlike atoms of an element gives the sort that its note names. Unless the quantity names an element, that atom can be of another element from one member to the next, as the one that binds comes first. Outside metals each face has its own zero, its vacuum level, so a change of binding energy between faces includes that of their potentials, and spectra wouldn't show it as it stands. Members can differ in their site and coverage, and their own records have the known errors."], "members": [{"member": "bare Si(100), with buckled dimers (p(2×2))", "note": "1s of F, bonded to Si of the surface; its sort is unchecked against measurements", "r²SCAN": 690.5, "HSE06": 690.37, "PBEsol": 690.42}, {"member": "Si(100)-(2×1), with one F on each dimer atom", "note": "1s of F, bonded to Si of the surface; its sort is unchecked against measurements", "r²SCAN": 692.2, "HSE06": 692.18, "PBEsol": 692.08}, {"member": "Si(100)-(2×1), with one H on each dimer atom", "note": "1s of F, bonded to Si of the surface; its sort is unchecked against measurements", "r²SCAN": 690.76, "HSE06": 690.66, "PBEsol": 690.65}, {"member": "Si(100)-(2×1), with one NH₂ and one H on each dimer, and every NH₂ on the same side of the row", "note": "1s of F, bonded to Si of the surface; its sort is unchecked against measurements", "r²SCAN": 689.89, "HSE06": 689.83, "PBEsol": 689.81}, {"member": "Si(100)-(2×1), with one OH and one H on each dimer, and every OH on the same side of the row", "note": "1s of F, bonded to Si of the surface; its sort is unchecked against measurements", "r²SCAN": 690.16, "HSE06": 690.1, "PBEsol": 690.09}], "agreement": {"margin": 0.1, "all methods": {"on_each_member's_sign": {"agree": 5, "disagree": 0}, "on_each_pair's_order": {"agree": 10, "disagree": 0}}, "HSE06 against r²SCAN": {"on_each_member's_sign": {"agree": 5, "disagree": 0}, "on_each_pair's_order": {"agree": 10, "disagree": 0}, "mean_difference": -0.074, "mean_absolute_difference_as_percent_of_the_mean_size": 0.0, "mean_absolute_difference_in_changes_between_members_as_percent_of_their_mean_size": 5.0}, "PBEsol against r²SCAN": {"on_each_member's_sign": {"agree": 5, "disagree": 0}, "on_each_pair's_order": {"agree": 10, "disagree": 0}, "mean_difference": -0.092, "mean_absolute_difference_as_percent_of_the_mean_size": 0.0, "mean_absolute_difference_in_changes_between_members_as_percent_of_their_mean_size": 2.5}}}, {"quantity": "shift from free SF6's F bonded to S, in eV", "methods_and_checks": ["Plane-wave PAW DFT in VASP 6.6.1, as the difference of total energies with and without a core hole, corrected on a surface for the hole's periodic images. Each functional takes the same structure, which r²SCAN+rVV10 in our DFT code relaxed, mostly from a learned potential's proposal. Each element's binding energies are tied to one measured line, so the functionals' agreement on their size shows little, and it's their changes between members that test them. The runs have a frozen core, and on our test molecules r²SCAN's 2p shifts of Al, Si, P and S were on average 6 to 7% larger than all-electron PySCF's, by up to 0.6 eV, and some metals' were off by as large a share or more. A small shift whose initial- and final-state parts nearly cancel can be off by a larger one. A member with unlike atoms of an element gives the sort that its note names. Unless the quantity names an element, that atom can be of another element from one member to the next, as the one that binds comes first. Outside metals each face has its own zero, its vacuum level, so a change of binding energy between faces includes that of their potentials, and spectra wouldn't show it as it stands. Members can differ in their site and coverage, and their own records have the known errors."], "members": [{"member": "bare Si(100), with buckled dimers (p(2×2))", "note": "1s of F, bonded to Si of the surface; counted from free SF6's F bonded to S; its sort is unchecked against measurements", "r²SCAN": -4.38, "HSE06": -4.52, "PBEsol": -4.38}, {"member": "Si(100)-(2×1), with one F on each dimer atom", "note": "1s of F, bonded to Si of the surface; counted from free SF6's F bonded to S; its sort is unchecked against measurements", "r²SCAN": -2.68, "HSE06": -2.71, "PBEsol": -2.72}, {"member": "Si(100)-(2×1), with one H on each dimer atom", "note": "1s of F, bonded to Si of the surface; counted from free SF6's F bonded to S; its sort is unchecked against measurements", "r²SCAN": -4.12, "HSE06": -4.23, "PBEsol": -4.14}, {"member": "Si(100)-(2×1), with one NH₂ and one H on each dimer, and every NH₂ on the same side of the row", "note": "1s of F, bonded to Si of the surface; counted from free SF6's F bonded to S; its sort is unchecked against measurements", "r²SCAN": -4.99, "HSE06": -5.06, "PBEsol": -4.98}, {"member": "Si(100)-(2×1), with one OH and one H on each dimer, and every OH on the same side of the row", "note": "1s of F, bonded to Si of the surface; counted from free SF6's F bonded to S; its sort is unchecked against measurements", "r²SCAN": -4.72, "HSE06": -4.79, "PBEsol": -4.71}], "agreement": {"margin": 0.1, "all methods": {"on_each_member's_sign": {"agree": 5, "disagree": 0}, "on_each_pair's_order": {"agree": 10, "disagree": 0}}, "HSE06 against r²SCAN": {"on_each_member's_sign": {"agree": 5, "disagree": 0}, "on_each_pair's_order": {"agree": 10, "disagree": 0}, "mean_difference": -0.084, "mean_absolute_difference_as_percent_of_the_mean_size": 2.0, "mean_absolute_difference_in_changes_between_members_as_percent_of_their_mean_size": 5.0}, "PBEsol against r²SCAN": {"on_each_member's_sign": {"agree": 5, "disagree": 0}, "on_each_pair's_order": {"agree": 10, "disagree": 0}, "mean_difference": -0.008, "mean_absolute_difference_as_percent_of_the_mean_size": 0.4, "mean_absolute_difference_in_changes_between_members_as_percent_of_their_mean_size": 2.5}}}, {"quantity": "shift from the substrate's own line, of a surface atom that the species has changed, in eV", "methods_and_checks": ["Plane-wave PAW DFT in VASP 6.6.1, as the difference of total energies with and without a core hole, corrected on a surface for the hole's periodic images. Each functional takes the same structure, which r²SCAN+rVV10 in our DFT code relaxed, mostly from a learned potential's proposal. Each element's binding energies are tied to one measured line, so the functionals' agreement on their size shows little, and it's their changes between members that test them. The runs have a frozen core, and on our test molecules r²SCAN's 2p shifts of Al, Si, P and S were on average 6 to 7% larger than all-electron PySCF's, by up to 0.6 eV, and some metals' were off by as large a share or more. A small shift whose initial- and final-state parts nearly cancel can be off by a larger one. A member with unlike atoms of an element gives the sort that its note names. Unless the quantity names an element, that atom can be of another element from one member to the next, as the one that binds comes first. Outside metals each face has its own zero, its vacuum level, so a change of binding energy between faces includes that of their potentials, and spectra wouldn't show it as it stands. Members can differ in their site and coverage, and their own records have the known errors."], "members": [{"member": "bare Si(100), with buckled dimers (p(2×2))", "note": "2p3/2 of surface Si bonded to 3 Si, and to F of the species; its sort is unchecked against measurements", "r²SCAN": 1.2, "HSE06": 1.22, "PBEsol": 1.08}, {"member": "Si(100)-(2×1), with one F on each dimer atom", "note": "2p3/2 of surface Si bonded to F and 2 Si, and to F of the species; its sort is unchecked against measurements", "r²SCAN": 2.23, "HSE06": 2.21, "PBEsol": 1.99}, {"member": "Si(100)-(2×1), with one H on each dimer atom", "note": "2p3/2 of surface Si bonded to 2 Si, and to 2 F of the species; its sort is unchecked against measurements", "r²SCAN": 2.38, "HSE06": 2.39, "PBEsol": 2.12}, {"member": "Si(100)-(2×1), with one NH₂ and one H on each dimer, and every NH₂ on the same side of the row", "note": "2p3/2 of surface Si bonded to H and 2 Si, and to F of the species; its sort is unchecked against measurements", "r²SCAN": 1.44, "HSE06": 1.44, "PBEsol": 1.25}, {"member": "Si(100)-(2×1), with one OH and one H on each dimer, and every OH on the same side of the row", "note": "2p3/2 of surface Si bonded to O and 2 Si, and to F of the species; its sort is unchecked against measurements", "r²SCAN": 1.94, "HSE06": 1.92, "PBEsol": 1.72}], "agreement": {"margin": 0.1, "all methods": {"on_each_member's_sign": {"agree": 5, "disagree": 0}, "on_each_pair's_order": {"agree": 10, "disagree": 0}}, "HSE06 against r²SCAN": {"on_each_member's_sign": {"agree": 5, "disagree": 0}, "on_each_pair's_order": {"agree": 10, "disagree": 0}, "mean_difference": -0.002, "mean_absolute_difference_as_percent_of_the_mean_size": 0.8, "mean_absolute_difference_in_changes_between_members_as_percent_of_their_mean_size": 3.5}, "PBEsol against r²SCAN": {"on_each_member's_sign": {"agree": 5, "disagree": 0}, "on_each_pair's_order": {"agree": 10, "disagree": 0}, "mean_difference": -0.206, "mean_absolute_difference_as_percent_of_the_mean_size": 11.2, "mean_absolute_difference_in_changes_between_members_as_percent_of_their_mean_size": 10.5}}}]}